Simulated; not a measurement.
{"material": "Two layers of WSiGeN₄ (N–Si–N–W–N–Ge–N from the bottom), antiparallel", "series": ["One layer on WSiGeN₄ (N–Si–N–W–N–Ge–N from the bottom), antiparallel, on a common lattice: the upper layer changes", "WSiGeN₄ (N–Si–N–W–N–Ge–N from the bottom) on one layer, antiparallel, on a common lattice: the lower layer changes"], "method": "Plane-wave PAW DFT in VASP, with static nuclei and a dipole correction, for a free-standing stack. It's relaxed in r²SCAN+rVV10 at 550 eV and 15×15 k-points, and again in each of rev-vdW-DF2, optB86b-vdW and LDA, on that method's own lattice. The lattice is the lone layer's. HSE06-D3(BJ) gives single points on the r²SCAN+rVV10 structures, at 450 eV and 6×6 k-points. Levels are generalised Kohn–Sham ones, on the mesh and the lines of symmetry, or for HSE06 on its mesh and at the main method's edges and valleys. Spin–orbit coupling is left out unless it's named, and starts with spin were tried in r²SCAN+rVV10. Each layer's type of structure is assumed, and it may never have been made in that form. The whole upper layer is shifted along the cell's long diagonal, and at each shift only its mean place in the plane is held. Each stacking keeps its symmetry, which in the hollows is threefold. Barriers and stresses are read from a Fourier series through those energies and slopes. Real bilayers switch by moving their walls, so the barrier gives no coercive field. The FFT grids are set by hand, so that compared runs share them, and VASP warns wherever one is under its accurate size.", "definitions": "In the eclipsed stacking the facing anions lie over each other, and the hollow ones are a third and two thirds of the cell's long diagonal from it. A stacking's letters are its planes' sites from the bottom, with capitals for the anions and a space between layers. Two layers are parallel if the sites run the same way from the first plane of each to its second. The binding energy is against the layers alone on the same lattice, per area of one interface, and a spacing is between the facing planes of atoms. The potential's step is the electrostatic potential in the vacuum above less that below, and so is positive where the dipole points up. An electron's vacuum level is that much higher below than above. The polarisation is the dipole per area, which is ε₀ times the step. The moved electrons are those that cross the middle of a gap as the layers are put together.", "known_errors": ["Against measurements, r²SCAN+rVV10's mean absolute error, as a share of their mean, is 16% for the steps of BN's and four dichalcogenides' parallel stacks of 2 to 6 layers (chiefly Wang et al., arXiv:2108.07659, and Cao et al., arXiv:2407.20303; 14 values, mostly too low; 18% in changes between like cases, with 13 of 16 the right way; mark met); 2.8% for a BN bilayer's steps up to 1.7 GPa (arXiv:2609.30491; 5 values, mostly too high; 13% in changes between like cases, with 10 of 10 the right way; mark met); 6% for the splittings at K between the layers of WSe₂ (2 values; 36% in changes between like cases, with 1 of 1 the right way; mark met); 7% for bilayers' shear modes (10 values, mostly too low; 29% in changes between like cases, with 4 of 4 the right way; mark met); 6% for their breathing modes (7 values, mostly too low; 48% in changes between like cases, with 5 of 5 the right way; mark met); 51% for a shear wall's width in WS₂ (Weston et al., arXiv:1911.12664, who don't define it; 1 value, too high; mark missed); 0.3% for hexagonal layers' lattice constants, against their bulk crystals' (11 values, mostly too high; 2.2% in changes between like cases, with 53 of 53 the right way; mark met); 1.6% for the distances between layers' middles, against their bulk crystals' (13 values, mostly too high; 3.4% in changes between like cases, with 67 of 67 the right way; mark met). The marks are our own, and were set beforehand.", "Barriers and binding energies weren't checked against measurements. In an early sample of these bilayers, the bridge's energy differs from the RPA's by 6% (40 cases, and 30% at worst) in r²SCAN+rVV10, and by 77% (40 cases, mostly above, and 124% at worst) in HSE06-D3(BJ). Neither the RPA nor HSE06-D3(BJ) has its own spacings, on which that energy depends steeply.", "The LDA has no long-range dispersion. Its binding energies in an early sample of bilayers differ from r²SCAN+rVV10's by 34% (144 cases, mostly below, and 50% at worst).", "In an early sample, Quantum ESPRESSO differs from VASP by 7% (47 cases, mostly below, and at worst −9.9 against +1.9 mV) in the step, and 11% (56 cases, mostly below, and 18% at worst) in the bridge's energy. Each such percentage is the sum of the differences' sizes over the sum of the values'. A later case can differ by more than the sample's worst.", "A Janus layer's own step differs between the codes through Quantum ESPRESSO's potentials, which were made for PBE. In one MoSSe layer its step is 11% under VASP's with PseudoDojo's and 5% over with SG15's, while harder potentials move VASP's by under 2%.", "Band edges and gaps weren't checked against measurements. These methods' gaps, HSE06's included, are usually under a free layer's quasiparticle gap."], "layers_from_the_bottom": [{"layer": "WSiGeN₄ (N–Si–N–W–N–Ge–N from the bottom)", "structure": "of MoSi₂N₄'s type", "r²SCAN+rVV10": {"own_lattice_constant_A": 2.945, "strain_percent": 0.0, "size_of_its_own_step_V": 0.501}}], "symmetry": "The two hollow stackings aren't related by symmetry, so they can differ in energy, and their dipoles needn't be opposite.", "lattice_constant_A": {"r²SCAN+rVV10": 2.945, "rev-vdW-DF2": 2.959, "optB86b-vdW": 2.957, "LDA": 2.932}, "binding_energy_in_the_lower_hollow_meV_per_A2": {"r²SCAN+rVV10": 30.41, "LDA": 13.38}, "stackings": {"first hollow": {"sites": "AbBcBbA BaAcAaB", "spacing_A": {"r²SCAN+rVV10": 2.83, "rev-vdW-DF2": 2.843, "optB86b-vdW": 2.831, "LDA": 2.776}, "potential's_step_mV": {"r²SCAN+rVV10": -1073.6, "rev-vdW-DF2": -1079.2, "optB86b-vdW": -1074.7, "LDA": -1078.4, "HSE06-D3(BJ)": -1082.0}, "upward_force_left_on_the_upper_layer_eV_per_A_per_cell": {"HSE06-D3(BJ)": -0.085}, "electrons_moved_up_1e12_per_cm2": {"r²SCAN+rVV10": [1.76]}, "shear_mode_of_rigid_layers_per_cm": {"r²SCAN+rVV10": 20.6, "rev-vdW-DF2": 19.4, "optB86b-vdW": 19.6, "LDA": 21.1}, "breathing_mode_of_rigid_layers_per_cm": {"r²SCAN+rVV10": 28.8, "rev-vdW-DF2": 26.9, "optB86b-vdW": 27.3, "LDA": 26.3}, "gap_eV": {"r²SCAN+rVV10": 1.23, "rev-vdW-DF2": 1.09, "rev-vdW-DF2 with spin–orbit coupling": 1.06, "optB86b-vdW": 1.099, "LDA": 1.051, "HSE06": 1.63}, "valence_and_conduction_edges_against_the_vacuum_above_eV": {"r²SCAN+rVV10": [-5.549, -4.319], "rev-vdW-DF2": [-5.713, -4.623], "rev-vdW-DF2 with spin–orbit coupling": [-5.726, -4.665], "optB86b-vdW": [-5.67, -4.571], "LDA": [-5.67, -4.619], "HSE06": [-5.839, -4.21]}, "their_places": {"r²SCAN+rVV10": ["Γ, with 2% and 98% on the layers from the bottom", "K, with 100% and 0% on the layers from the bottom"], "rev-vdW-DF2 with spin–orbit coupling": ["0.03 of the way from Γ to K, with 2% and 98% on the layers from the bottom", "K, with 100% and 0% on the layers from the bottom"], "HSE06": ["Γ, with 2% and 98% on the layers from the bottom", "K, with 100% and 0% on the layers from the bottom"]}}, "second hollow": {"sites": "AbBcBbA CbBaBbC", "energy_over_the_first_hollow_meV_per_cell": {"r²SCAN+rVV10": 44.54, "rev-vdW-DF2": 39.92, "optB86b-vdW": 40.32, "LDA": 45.05, "HSE06-D3(BJ)": 62.14}, "spacing_A": {"r²SCAN+rVV10": 3.035, "rev-vdW-DF2": 3.074, "optB86b-vdW": 3.048, "LDA": 3.106}, "potential's_step_mV": {"r²SCAN+rVV10": -984.9, "rev-vdW-DF2": -985.3, "optB86b-vdW": -978.6, "LDA": -963.5, "HSE06-D3(BJ)": -992.9}, "upward_force_left_on_the_upper_layer_eV_per_A_per_cell": {"HSE06-D3(BJ)": -0.05}, "electrons_moved_up_1e12_per_cm2": {"r²SCAN+rVV10": [-0.52]}, "shear_mode_of_rigid_layers_per_cm": {"r²SCAN+rVV10": 8.8, "rev-vdW-DF2": 7.8, "optB86b-vdW": 8.3, "LDA": 6.1}, "breathing_mode_of_rigid_layers_per_cm": {"r²SCAN+rVV10": 25.4, "rev-vdW-DF2": 23.1, "optB86b-vdW": 24.1, "LDA": 18.9}, "gap_eV": {"r²SCAN+rVV10": 1.324, "rev-vdW-DF2": 1.191, "rev-vdW-DF2 with spin–orbit coupling": 1.162, "optB86b-vdW": 1.202, "LDA": 1.175, "HSE06": 1.723}, "valence_and_conduction_edges_against_the_vacuum_above_eV": {"r²SCAN+rVV10": [-5.554, -4.23], "rev-vdW-DF2": [-5.721, -4.529], "rev-vdW-DF2 with spin–orbit coupling": [-5.733, -4.571], "optB86b-vdW": [-5.677, -4.475], "LDA": [-5.68, -4.504], "HSE06": [-5.843, -4.12]}, "their_places": {"r²SCAN+rVV10": ["Γ, with 2% and 98% on the layers from the bottom", "K, with 100% and 0% on the layers from the bottom"], "rev-vdW-DF2 with spin–orbit coupling": ["0.03 of the way from Γ to K, with 2% and 98% on the layers from the bottom", "K, with 100% and 0% on the layers from the bottom"], "HSE06": ["Γ, with 1% and 99% on the layers from the bottom", "K, with 100% and 0% on the layers from the bottom"]}}, "bridge": {"sites": "midway between the hollows", "energy_over_the_first_hollow_meV_per_cell": {"r²SCAN+rVV10": 37.98, "LDA": 36.91, "HSE06-D3(BJ)": 52.5}, "spacing_A": {"r²SCAN+rVV10": 3.018, "LDA": 3.045}, "potential's_step_mV": {"r²SCAN+rVV10": -1013.1, "LDA": -991.3, "HSE06-D3(BJ)": -1020.7}, "upward_force_left_on_the_upper_layer_eV_per_A_per_cell": {"HSE06-D3(BJ)": -0.059}}, "eclipsed": {"sites": "AbBcBbA AcCbCcA", "energy_over_the_first_hollow_meV_per_cell": {"r²SCAN+rVV10": 91.97, "rev-vdW-DF2": 78.3, "optB86b-vdW": 81.32, "LDA": 70.04, "HSE06-D3(BJ)": 126.8}, "spacing_A": {"r²SCAN+rVV10": 3.449, "rev-vdW-DF2": 3.453, "optB86b-vdW": 3.433, "LDA": 3.572}, "potential's_step_mV": {"r²SCAN+rVV10": -996.1, "rev-vdW-DF2": -992.6, "optB86b-vdW": -987.7, "LDA": -972.6, "HSE06-D3(BJ)": -1001.9}, "upward_force_left_on_the_upper_layer_eV_per_A_per_cell": {"HSE06-D3(BJ)": -0.061}}}, "sliding_between_the_hollows": {"change_in_the_step_from_the_first_to_the_second_mV": {"r²SCAN+rVV10": 88.8, "rev-vdW-DF2": 93.9, "optB86b-vdW": 96.1, "LDA": 114.9, "HSE06-D3(BJ)": 89.1}, "half_the_change_in_polarisation_pC_per_m": {"r²SCAN+rVV10": 0.393, "rev-vdW-DF2": 0.416, "optB86b-vdW": 0.425, "LDA": 0.509, "HSE06-D3(BJ)": 0.395}, "methods_agree_on_that_change's_sign": "yes", "methods_agree_on_the_lower_hollow": "yes", "barrier_from_the_lower_hollow_meV_per_cell": {"r²SCAN+rVV10": 45.69, "LDA": 45.36}, "barrier_from_the_lower_hollow_meV_per_A2": {"r²SCAN+rVV10": 6.085, "LDA": 6.091}, "barrier_from_the_higher_hollow_meV_per_cell": {"r²SCAN+rVV10": 1.15, "LDA": 0.32}, "largest_shear_stress_out_of_the_lower_hollow_MPa": {"r²SCAN+rVV10": 1257.0, "rev-vdW-DF2": 1108.0, "optB86b-vdW": 1135.0, "LDA": 1269.0}}, "r²SCAN+rVV10_along_the_long_diagonal": {"shift_from_the_eclipsed_stacking_A": [0.0, 0.85, 1.7, 2.125, 2.55, 2.975, 3.4, 4.25], "energy_meV_per_cell": [91.97, 60.11, 0.0, 16.15, 37.98, 45.64, 44.54, 68.97], "spacing_A": [3.449, 3.173, 2.83, 2.907, 3.018, 3.049, 3.035, 3.222], "potential's_step_mV": [-996.1, -1007.4, -1073.6, -1047.2, -1013.1, -989.3, -984.9, -992.9]}, "r²SCAN+rVV10_structure_in_the_first_hollow": {"cell_A": [[2.5501, -1.4723, 0.0], [2.5501, 1.4723, 0.0], [0.0, 0.0, 32.0]], "fractional_positions": {"N": "0.0000 0.0000 0.2321; 0.3333 0.3333 0.3012; 0.3333 0.3333 0.3786; 0.0000 0.0000 0.4558; 0.3333 0.3333 0.5442; 0.0000 0.0000 0.6131; 0.0000 0.0000 0.6905; 0.3333 0.3333 0.7679", "Si": "0.3333 0.3333 0.2469; 0.0000 0.0000 0.5588", "W": "0.6667 0.6667 0.3400; 0.6667 0.6667 0.6519", "Ge": "0.3333 0.3333 0.4364; 0.0000 0.0000 0.7483"}}, "run_times": ["r²SCAN+rVV10 relaxation in VASP, 6 runs (7 to 14 atoms): 170 to 1,550 s each on 16 vCPUs (AMD EPYC, Intel Xeon).", "r²SCAN+rVV10 relaxation in VASP, 7 runs (14 atoms): 699 to 1,812 s each on 32 vCPUs (AMD EPYC, Intel Xeon).", "r²SCAN+rVV10 single point and bands in VASP, 2 runs (14 atoms): 322 to 556 s each on 32 vCPUs (AMD EPYC, Intel Xeon).", "r²SCAN+rVV10 single points in VASP, 2 runs (14 atoms): 1,606 to 1,840 s each on 16 vCPUs (AMD EPYC).", "rev-vdW-DF2 relaxation in VASP, 2 runs (7 atoms): 233 to 334 s each on 8 vCPUs (AMD EPYC).", "rev-vdW-DF2 relaxation in VASP, 9 runs (14 atoms): 200 to 1,869 s each on 16 vCPUs (AMD EPYC, Intel Xeon).", "rev-vdW-DF2 single point and bands in VASP, 2 runs (14 atoms): 275 to 278 s each on 32 vCPUs (AMD EPYC).", "rev-vdW-DF2 single point and bands with spin–orbit coupling in VASP, 2 runs (14 atoms): 1,658 to 1,660 s each on 32 vCPUs (AMD EPYC).", "rev-vdW-DF2 single points in VASP, 2 runs (14 atoms): 620 to 712 s each on 16 vCPUs (AMD EPYC).", "optB86b-vdW relaxation in VASP, 2 runs (7 atoms): 151 to 427 s each on 8 vCPUs (AMD EPYC, Intel Xeon).", "optB86b-vdW relaxation in VASP, 8 runs (14 atoms): 442 to 3,400 s each on 16 vCPUs (AMD EPYC, Intel Xeon).", "optB86b-vdW single point and bands in VASP, 2 runs (14 atoms): 176 to 199 s each on 32 vCPUs (AMD EPYC).", "optB86b-vdW single points in VASP, 2 runs (14 atoms): 628 to 820 s each on 16 vCPUs (AMD EPYC, Intel Xeon).", "LDA relaxation in VASP, 2 runs (7 atoms): 128 to 341 s each on 8 vCPUs (AMD EPYC).", "LDA relaxation in VASP, 9 runs (14 atoms): 281 to 2,518 s each on 16 vCPUs (AMD EPYC, Intel Xeon).", "LDA single point and bands in VASP, 2 runs (14 atoms): 112 to 262 s each on 32 vCPUs (AMD EPYC, Intel Xeon).", "LDA single points in VASP, 2 runs (14 atoms): 655 to 774 s each on 16 vCPUs (AMD EPYC).", "HSE06-D3(BJ) single point in VASP, 4 runs (14 atoms): 835 to 2,071 s each on 32 vCPUs (AMD EPYC).", "r²SCAN+rVV10 single points with spin in VASP, 2 runs (14 atoms): 1,278 to 1,438 s each on 16 vCPUs (Intel Xeon).", "r²SCAN+rVV10 single points of the layers, together and alone, in VASP, 2 runs (14 atoms): 492 to 507 s each on 16 vCPUs (AMD EPYC, Intel Xeon)."]}